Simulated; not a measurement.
{"formula": "LiFePt6", "space_group": "Fm-3m", "property": "orbital make-up of the electronic states", "method": {"name": "r²SCAN, with Löwdin's projections of the states", "program": "our DFT code", "known_error": "In our tests on 61 crystals, our DFT code and VASP agreed within 0.05 eV on a centre and 1 point on a share nine times in ten, but another choice of orbitals often changes a share by 10 to 60% of itself, and typically moves a centre by 0.1 eV, or by 0.3 for an early metal's d and 0.7 for a metal's p."}, "notes": ["Our DFT code projects the states on free atoms' orbitals, made orthogonal by Löwdin's method, and our own script averages over energy, so counts and shares are approximate.", "A shell's centre is the mean energy of the middle 80% of its filled states, over all its element's atoms, and its marks are the means around their 10% and 90% points. Its count includes its share of the bonds, so a formally empty shell has one too.", "Energies are from the Fermi level, and states are counted down to −12 eV. A shell may have gaps between its marks, so its centre is a mean and needn't be a level. Weight in a distant band can pull a mark far out, and the centre too.", "Densities of states are of both spins, and are converged to about 5%, except beside narrow peaks and in dips. Those at the Fermi level are averaged over about 0.1 eV, so beside a steep edge they take in its tail.", "The rest of the states lies in shells that aren't named, such as most elements' outer s, or in no orbital, as between the atoms. Most metals' empty p shells aren't projected on, so their neighbours' counts and shares take in part of that weight.", "These states are calculated without spin–orbit coupling, which would split Pt 5d.", "The remaining notes are on the crystal's structure and ground state.", "r²SCAN can give a metal moments that are too large, or that the real one lacks, and can choose the wrong order."], "structure": {"cell": {"a": 7.732}, "sites": [["Li", "4a", 0, 0, 0], ["Fe", "4b", 0.5, 0.5, 0.5], ["Pt", "24d", 0, 0.25, 0.25]], "relaxed_in": "r²SCAN", "starting_structure": "a calculated one, made by putting other elements into a structure from the Materials Project or the Crystallography Open Database and relaxing it with the learned potential PET-OMat"}, "values": {"filled_shells": {"Fe 3d": {"electrons_per_atom": 6.4, "centre_eV": -4.07, "lower_mark_eV": -6.1, "upper_mark_eV": -1.3}, "Pt 5d": {"electrons_per_atom": 9.0, "centre_eV": -3.52, "lower_mark_eV": -6.0, "upper_mark_eV": -1.1}}, "states_at_the_fermi_level_per_eV_per_atom": 0.66, "mean_states_per_eV_per_atom_in_ranges_from_the_fermi_level": {"−1.5 to 0 eV": 0.85, "−0.3 to 0 eV": 0.55, "0 to 0.3 eV": 0.75, "0 to 1.5 eV": 0.65}, "shares_at_the_fermi_level_percent": {"Pt 5d": 80, "Fe 3d": 9, "the rest": 11}, "states_at_the_fermi_level_per_eV_per_atom_of_its_element": {"Fe 3d": 0.46, "Pt 5d": 0.71}}, "ground_state": {"method": "r²SCAN", "program": "our DFT code", "energy_above_hull_meV_per_atom": 0, "magnetic_order": "ferromagnetic"}, "notes_on_the_results": {"notes": ["Within 1.5 eV of the Fermi level the density of states, per eV and atom and averaged over about 0.1 eV, is highest (1.58) at the lower end of that range. Within 1.5 eV of the Fermi level it is lowest (0.26) at the upper end of that range."]}, "run_times": {"this_property": ["Our DFT code, r²SCAN single point with density of states (8 atoms, 8×8×8 k-mesh, 15×15×15 k-mesh for the density of states, spin-polarised): 16 s on 16 vCPUs (Intel Xeon)."]}}